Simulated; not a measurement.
{"property": "formation energy and charge levels of a defect in a 2D semiconductor or insulator", "host": "monolayer MoTe₂ (2H)", "formula": "MoTe2", "defect": "the atoms of SO on a site of Te", "symbol": "SO_Te", "series": ["Groups on a site of Te, in monolayer MoTe₂, with what is put in changing", "Monolayers with SO on the site of an anion, with the host changing"], "method": "Plane-wave PAW DFT in our DFT code, on a free-standing monolayer that repeats only in its plane, with no symmetry and no vibrations. r²SCAN+rVV10 made 108 rough relaxations in a cell of 36 sites at one k-point, from different sites, remade bonds, random moves and net spins, and from the lowest neutral shapes among 120 relaxations in a learned potential. The search had no starts from the learned potential PET-MAD. In 3,051 other cases its starts gave a neutral form over 0.1 eV (4% of a typical gap) below the other first starts' in 1.0%, and such a form of another defect in 2.4%. That test covered only neutral states. r²SCAN+rVV10 relaxed the lowest few at each charge in the main cell of 108 sites at Γ, and HSE06, which has no dispersion here, relaxed the lowest few of those, and each charge's shape at the next. r²SCAN+rVV10 also tried HSE06's lowest. rev-vdW-DF2 relaxed only r²SCAN+rVV10's lowest, or failing that HSE06's. Each of these three functionals has its own lattice, which is held. Forces were brought under 0.025 eV/Å. The charges from −2 to +2 were tried. The screened hybrid is a single point on HSE06's structure. It is r²SCAN with a share of exact exchange that follows the sheet's calculated screening, from 5% at short range to 100% at long range. Spin–orbit coupling is only in the values that name it, which are single points with any moment along the normal. Each listed charge's lowest state in the main cell was tested by our DFT code's search for lower electronic states. A charged cell is corrected to a lone defect by our own form of the dielectric-slab correction (after Komsa and others, Phys. Rev. X 4, 031044), with r²SCAN+rVV10's static polarisabilities and the far atoms' potentials.", "lab_check_and_known_error": "This kind missed its lab check for levels, sites and ionisation energies, and passed it for the type of doping. The levels were measured by tunnelling in Mo and W dichalcogenides on substrates, while these sheets are free, and are themselves uncertain by 0.1 to 0.35 eV. With spin–orbit shifts added, HSE06's one-electron levels missed 21 measured depths by 0.30 eV on average (14% of the gap, against a mark of 10%), mostly by being shallower, and ordered 87% of clearly different pairs rightly. Its charge transition levels missed 12 by 0.29 eV (15%), the screened hybrid's by 0.27 (14%), and both ordered only 55% rightly. HSE06 had the measured type of doping in 24 of 26 cases, and the site, shape or spin in 10 of 14, some of them measured on thicker crystals, and two hosts' ionisation energies missed by 3% on average. Before doubtful measurements were set aside those were 25 of 29, 10 of 15 and, for three hosts, 6%. No formation energy was checked against a measurement. In r²SCAN+rVV10, and mostly in Mo and W dichalcogenides, a cell about twice as large moved formation energies and levels by 0.02 eV on average (under 1% of the mean energy or gap), though a shallow carrier's can move by 0.2. In that functional VASP repeated 49 formation energies to 0.02 eV on average (0.7% of their mean size), and 99 levels to under 0.01 eV (0.3% of the gap). In 59 cases from across this kind, a search with three times the starts found an HSE06 state that was over 0.1 eV lower (4% of a typical gap) at 10 of 195 charges, by up to 0.85 eV, though at none in a Mo or W dichalcogenide.", "definitions": "A defect counts as named while its guests stay near their sites and no other atom leaves its own by most of a bond. Other defects of the same atoms, such as swaps, weren't searched in full. Charge transition levels are thermodynamic, between the lowest shapes and spins found at each charge, and include the weakly screened energy of charging a sheet in vacuum. Of the band gaps, only the screened hybrid's and G₀W₀'s have that energy too, so a level just beyond another method's edge (a negative depth) can be inside a free sheet's gap. The screened hybrid's depths can be a few tenths of an eV too large, as its gap is mostly wider than G₀W₀'s and lacks spin–orbit coupling. A substrate or a dielectric would narrow the gap, and make donors and acceptors shallower. A carrier spreads over the cell if its mean weight on the outer half of the atoms is over 60% of that on all. A charge that is only such a carrier isn't counted, and a method that doesn't hold a charge has no value for its levels. A defect that is positive at mid-gap acts as a donor, and one that is negative as an acceptor, while a neutral one may still be a deep trap. There two charges are given where a level lies within 0.1 eV, and a neutral defect's spread carrier counts as given up. The screening length is 2π times the in-plane polarisability. One-electron levels are Kohn–Sham eigenvalues above that method's valence band, aligned by the far atoms with no charge correction. They're among the ten bands on either side of the last filled one, less those that spread over the cell. Without spin or spin–orbit coupling each holds two electrons. HSE06's solid reservoirs have r²SCAN+rVV10's cells, which are scaled to its own minimum unless they hold layers, chains or molecules. In a limit that is rich in one of the host's elements, the monolayer sets the other's, and no further compound is considered. A method in which the monolayer is unstable against its elements has no such limits. Heights count from the bent sheet, and nearest atoms are in Å from the defect's middle, with z along the normal. Moments are Hirshfeld's. A small v is a vacancy.", "notes": ["SO_Te(-1) has opposed moments in HSE06, which favours them, so it may be a broken-symmetry stand-in for the true spin state. Its largest moment is 0.7 μB there, and 0.5 in r²SCAN+rVV10.", "In r²SCAN+rVV10 the level to the charge +2 lies well inside the valence band, and isn't listed.", "At the charge +1, r²SCAN+rVV10 didn't hold a further hole at the defect.", "In HSE06 the level to the charge -2 lies well inside the conduction band, and isn't listed.", "In HSE06 and the screened hybrid the charge -1 is stable over less than 0.15 eV, which is within the method's error."], "host_values": {"lattice_constants_Å": {"HSE06": [3.512], "r²SCAN+rVV10": [3.54], "rev-vdW-DF2": [3.538]}, "bonds_in_HSE06_Å": {"Mo–Te": [2.7]}, "band_gap_eV": {"HSE06": 1.57, "screened hybrid": 1.9, "r²SCAN+rVV10": 1.17, "rev-vdW-DF2": 1.11, "r²SCAN+rVV10 with spin–orbit coupling": 1.04, "G₀W₀ from r²SCAN, on HSE06's structure": 1.67}, "valence_band_from_the_vacuum_eV": {"HSE06": -5.22, "screened hybrid": -5.4, "r²SCAN+rVV10": -5.08, "rev-vdW-DF2": -5.08, "r²SCAN+rVV10 with spin–orbit coupling": -4.95}, "static_screening_length_in_r²SCAN+rVV10_Å": 67.6, "carriers_trapped_by_the_perfect_sheet": {"about": "In the same cells and methods, the sheet with no defect was searched for a pair of holes or of electrons that traps itself, from joined atoms and broken bonds, and in HSE06 for a single carrier, from a few distortions. A positive depth means that they are lower trapped than in the band, and a negative one that the state is metastable. No barrier to trapping was calculated, and none of this was checked against a measurement.", "states": [{"carriers": "an electron", "structure_in_HSE06": "No bond is made or broken. The largest moment is 0.78 μB, on Mo.", "transition": "(0/-1)", "below_the_conduction_band_eV": {"HSE06": -0.06, "screened hybrid": 0.02}}, {"carriers": "two electrons", "structure_in_HSE06": "No bond is made or broken. The largest moment is 0.80 μB, on Mo.", "transition": "(0/-2)", "below_the_conduction_band_eV": {"HSE06": -0.33, "screened hybrid": -0.24}}]}, "formation_energy_eV_per_formula_unit": {"HSE06": -1.0, "r²SCAN+rVV10": -0.66, "rev-vdW-DF2": -0.53}}, "formation_energy_when_neutral_eV": {"from α-S, O₂ gas and solid Te (P3_121)": {"HSE06": -1.47, "r²SCAN+rVV10": -1.8, "rev-vdW-DF2": -1.83}, "on the two limits": "They are lower bounds, since a guest's own compounds with the host's elements may form first, which can raise them by several eV.", "Mo-rich, with S from α-S and O from O₂ gas": {"HSE06": -1.97, "r²SCAN+rVV10": -2.13, "rev-vdW-DF2": -2.1}, "Te-rich, with S from α-S and O from O₂ gas": {"HSE06": -1.47, "r²SCAN+rVV10": -1.8, "rev-vdW-DF2": -1.83}}, "charge_with_the_Fermi_level_at_mid_gap": {"HSE06": "0", "screened hybrid": "0", "r²SCAN+rVV10": "0", "rev-vdW-DF2": "0"}, "charges_stable_within_the_gap": {"HSE06": [0, -1], "screened hybrid": [0, -1]}, "charge_transition_levels": [{"transition": "(0/-1)", "from_the_vacuum_eV": {"HSE06": -3.66, "screened hybrid": -3.6, "r²SCAN+rVV10": -3.66, "r²SCAN+rVV10 with spin–orbit coupling": -3.65}, "above_the_valence_band_eV": {"HSE06": 1.56, "screened hybrid": 1.8, "r²SCAN+rVV10": 1.41, "r²SCAN+rVV10 with spin–orbit coupling": 1.3}, "below_the_conduction_band_eV": {"HSE06": 0.01, "screened hybrid": 0.1, "r²SCAN+rVV10": -0.24, "r²SCAN+rVV10 with spin–orbit coupling": -0.26}, "notes_on_the_results": {"caution": ["In HSE06 and the screened hybrid the perfect sheet's own level for trapped electrons is deeper than this one or within 0.2 eV of it, so in this step the defect holds them little better, if at all."]}}], "agreement_of_the_methods": "HSE06, r²SCAN+rVV10 and rev-vdW-DF2 agree on the sign of the formation energy from the elements, and span 0.36 eV, or 20% of the largest. HSE06, screened hybrid, r²SCAN+rVV10 and rev-vdW-DF2 agree on its charge at mid-gap. From the vacuum, the 3 functionals' (0/-1) levels span 0.06 eV, or 4% of HSE06's gap.", "states": [{"charge": 0, "method": "HSE06", "net_spin_μB": 0, "structure": "One S lies 0.51 Å inwards from a site of Te, with 1 O at 1.48 Å and 3 Mo at 2.38 Å. One O lies 0.97 Å outwards from a site of Te, with 1 S at 1.48 Å.", "Bader_charges_e": ["S +0.42", "O -1.30"], "one_electron_levels_in_the_gap_eV": {"HSE06": [], "r²SCAN+rVV10 with spin–orbit coupling": []}, "nearest_atoms": ["S 0.00 0.00 1.21", "O 0.00 0.00 2.69", "Mo 0.00 -1.98 -0.11", "Mo -1.71 0.99 -0.11", "Mo 1.71 0.99 -0.11", "Te 0.00 0.00 -1.97", "Te -1.72 2.98 1.73", "Te 1.71 -2.98 1.73", "Te 3.44 0.00 1.73", "Te 1.72 2.98 1.73", "Te -1.72 -2.98 1.73", "Te -3.44 0.00 1.73"]}, {"charge": -1, "method": "HSE06", "net_spin_μB": 1, "structure": "One S lies 0.44 Å inwards and 0.10 Å sideways from a site of Te, with 1 O at 1.49 Å and 3 Mo at 2.33 and 2.38 (×2) Å. One O lies 1.04 Å outwards and 0.16 Å sideways from a site of Te, with 1 S at 1.49 Å.", "largest_moments_μB": ["Mo 0.74", "Mo 0.67", "Mo -0.40", "Mo -0.13", "Mo 0.11", "Mo -0.06", "Mo -0.06"], "Bader_charges_e": ["S +0.41", "O -1.31"], "one_electron_levels_in_the_gap_eV": {"HSE06": ["0.68: up, filled, 70% on Mo, 28% on Te", "0.16: down, filled, 71% on Mo, 28% on Te"], "r²SCAN+rVV10 with spin–orbit coupling": ["0.77: filled"]}, "charge_correction_eV": 0.69, "nearest_atoms": ["S 0.00 -0.03 1.27", "O 0.00 0.03 2.76", "Mo 0.02 -1.91 -0.10", "Mo 1.68 0.91 -0.11", "Mo -1.69 0.89 -0.11", "Te 0.00 -0.05 -2.03", "Te 1.71 2.88 1.73", "Te -1.73 2.87 1.72", "Te -3.42 -0.12 1.72", "Te 3.42 -0.11 1.72", "Te 1.69 -3.12 1.70", "Te -1.68 -3.14 1.67"], "next_states_found": [{"higher_by_eV": {"HSE06": 0.44}, "net_spin_μB": 1, "structure": "One S lies 0.32 Å inwards and 0.20 Å sideways from a site of Te, with 3 Mo at 2.38, 2.44 and 2.50 Å. One O lies in the sheet's middle plane, in a hollow, with 3 Mo at 2.00, 2.02 and 2.07 Å. Its moments are opposed (a broken-symmetry state), so this isn't a true gap between multiplets."}]}], "lowest_neutral_shapes_of_the_search": [{"method": "r²SCAN+rVV10, roughly, in the small cell", "above_the_lowest_eV": 0.0, "net_spin_μB": 0, "structure": "One S lies 0.49 Å inwards from a site of Te, with 1 O at 1.49 Å and 3 Mo at 2.39 Å. One O lies 1.00 Å outwards from a site of Te, with 1 S at 1.49 Å."}, {"method": "r²SCAN+rVV10, roughly, in the small cell", "above_the_lowest_eV": 0.3, "net_spin_μB": 0, "structure": "One S lies 0.36 Å inwards and 0.15 Å sideways from a site of Te, with 3 Mo at 2.38 and 2.50 (×2) Å. One O lies in the sheet's middle plane, in a hollow, with 3 Mo at 2.04 (×2) and 2.06 Å."}, {"method": "r²SCAN+rVV10, roughly, in the small cell", "above_the_lowest_eV": 0.96, "net_spin_μB": 0, "structure": "One S lies 0.37 Å inwards from a site of Te, with 3 Mo at 2.40 Å. One O lies 1.62 Å beyond the sheet's outer plane of atoms, in line with a site of Te along the normal, with 1 Te at 1.82 Å."}, {"method": "r²SCAN+rVV10, roughly, in the small cell", "above_the_lowest_eV": 1.24, "net_spin_μB": 0, "structure": "One S lies 0.24 Å inwards and 0.61 Å sideways from a site of Te, with 1 O at 1.58 Å and 2 Mo at 2.45 Å. From it, that site's other neighbours are 1 Mo at 3.21 Å. One O lies 0.07 Å inwards and 0.96 Å sideways from a site of Te, with 1 S at 1.58 Å and 1 Mo at 2.10 Å."}], "run_times": ["r²SCAN+rVV10 single point in our DFT code (36 atoms): 14 s on 4 vCPUs (AMD EPYC).", "r²SCAN+rVV10 rough relaxations of the search, up to eight in turn, in our DFT code, 20 runs (37 atoms): 87 to 1,821 s each on 4 vCPUs (AMD EPYC 9755).", "relaxations with a learned potential, and not DFT (37 atoms): 3 s on one shared H100.", "r²SCAN+rVV10 single point in our DFT code, 5 runs (108 to 109 atoms): 46 to 329 s each on 16 vCPUs (AMD EPYC, AMD EPYC 9755).", "r²SCAN+rVV10 relaxation in our DFT code, 15 runs (109 atoms): 147 to 642 s each on 16 vCPUs (AMD EPYC 9755, Intel Xeon 6975P-C, Intel Xeon Platinum 8488C).", "HSE06 single point in our DFT code (108 atoms): 408 s on 16 vCPUs (AMD EPYC).", "HSE06 relaxation in our DFT code, 10 runs (109 atoms): 17 to 108 s each on one H100.", "HSE06 search for a lower electronic state in our DFT code, 3 runs (109 atoms): 95 to 325 s each on one H100.", "r²SCAN+rVV10 search for a lower electronic state in our DFT code, 2 runs (109 atoms): 1,323 to 1,408 s each on 16 vCPUs (AMD EPYC 9755).", "screened hybrid single point in our DFT code (108 atoms): 43 s on one H200.", "screened hybrid single point with a search for a lower electronic state in our DFT code, 3 runs (109 atoms): 61 to 237 s each on one H100.", "rev-vdW-DF2 single point in our DFT code (108 atoms): 52 s on 16 vCPUs (AMD EPYC).", "rev-vdW-DF2 relaxation with a search for a lower electronic state in our DFT code, 3 runs (109 atoms): 212 to 1,311 s each on 16 vCPUs (AMD EPYC 9755).", "r²SCAN+rVV10 spin–orbit single point in our DFT code (108 atoms): 17 s on one H100.", "r²SCAN+rVV10 spin–orbit single point with a search for a lower electronic state in our DFT code, 3 runs (109 atoms): 29 to 87 s each on one H100.", "r²SCAN+rVV10 search for a lower electronic state in our DFT code, in which at least one calculation stopped for want of memory, 2 runs (109 atoms): 565 to 727 s each on 16 vCPUs (AMD EPYC 9755).", "r²SCAN+rVV10 search for a lower electronic state in our DFT code, 2 runs (109 atoms): 52 to 129 s each on one H100."]}